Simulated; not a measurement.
{"formula": "Sc8Ag2Zn", "space_group": "C2/m", "property": "magnetic ground state among collinear orders", "method": {"name": "r²SCAN", "program": "dft", "known_error": "On metals with no moment on V to Ni or in an f shell in our tests, it told rightly whether a magnet has a net moment or is an antiferromagnet in 4 of 7, gave moments to 7 of 18 that have no magnetic order, and made weak magnets' moments several times too large. Its competing phases and elements may have used any of our builds. Put on one zero, their energies agreed within 0.13 meV per atom in nine of ten, but about one magnetic run in fifty ended in another state."}, "caution": "Some of these results are doubtful; see the notes after them.", "structure": {"cell": {"a": 16.299, "b": 4.852, "c": 6.467, "beta": 108.69}, "sites": [["Sc", "4i", 0.0961, 0, 0.4527], ["Sc", "4i", 0.1664, 0, 0.9674], ["Sc", "4i", 0.3056, 0, 0.7047], ["Sc", "4i", 0.4729, 0, 0.2137], ["Ag", "4i", 0.3177, 0, 0.2958], ["Zn", "2a", 0, 0, 0]], "relaxed_in": "r²SCAN", "starting_structure": "a calculated one from the Alexandria database"}, "values": {"magnetic_order": "none", "kind_of_order_is_decided_in_this_method": false, "net_moment_μB_per_formula_unit": 0.0, "list_of_orders": [{"order": "no moments", "energy_meV_per_magnetic_atom": -0.2}, {"order": "parallel spins", "energy_meV_per_magnetic_atom": 0}]}, "ground_state": {"method": "r²SCAN", "program": "dft", "energy_above_hull_meV_per_atom": 26}, "notes_on_the_results": {"notes": ["By their coarse meshes of k-points, the list's energies can be several meV off.", "The magnetic order is undecided, since the lowest states are too close to rank with confidence. One of them has a net moment of 0.3 μB per formula unit, and the values are for another.", "This is the lowest state found from seven collinear starts. The list's distances and energies, per magnetic atom, are from rougher runs with fewer k-points, on the structure relaxed from parallel spins. With the two compared states relaxed and with the full k-points, this state lies 1.3 meV per magnetic atom below parallel spins. The atoms that count as magnetic here are half of the Sc."]}}